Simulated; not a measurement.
{"formula": "MnTiO3", "space_group": "R-3", "property": "altermagnetism and spin splitting", "method": {"name": "r²SCAN+U (U = 1.7 eV on Mn and 1.4 eV on Ti)", "program": "dft", "known_error": "Its classing of a given order agreed with a second analysis for all 137 antiferromagnets in our tests, so it is as sure as the calculated order and structure."}, "notes": ["The remaining notes are on the crystal's structure and ground state.", "In our tests on oxides of divalent Mn or Ni, the gap in r²SCAN with a U was mostly too narrow, by up to 1.8 eV.", "r²SCAN+U can choose the wrong magnetic order, or give one to a crystal that really has none."], "values": {"is_altermagnet": false, "largest_spin_moment_within_a_sphere_μB": 4.15}, "measured": ["Measured: ordered moment 4.55 μB (trigonal, for Mn, 4.2 K).", "Measured: ordered moment 4.529 μB (for Mn, 5 K, neutron powder diffraction)."], "structure": {"cell": {"a": 5.143, "c": 14.29}, "sites": [["Mn", "6c", 0, 0, 0.1408], ["Ti", "6c", 0, 0, 0.3525], ["O", "18f", 0.015, 0.3775, 0.9227]], "relaxed_in": "r²SCAN+U (U = 1.7 eV on Mn and 1.4 eV on Ti)", "starting_structure": "a measured one from the Crystallography Open Database"}, "ground_state": {"method": "r²SCAN+U", "program": "dft", "energy_above_hull_meV_per_atom": 0, "magnetic_order": "antiferromagnetic"}, "notes_on_the_results": {"notes": ["In the calculated order, spins are opposed in all of the Mn–Mn pairs at 3.06 Å and in all at 4.03 Å. The real crystal's pattern can be another.", "It isn't an altermagnet, since an inversion takes one spin's atoms to the other's, which makes the two spins' bands the same at every k-point. None of the orders that were searched is one."]}}